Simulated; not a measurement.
{"formula": "MgCu4Al", "space_group": "F-43m", "property": "relaxed structure and formation energy", "method": {"name": "r²SCAN", "program": "dft", "known_error": "On alloys and other crystals with few anions or none in our tests, it missed measured formation enthalpies by 0.05 eV per atom and volumes by 1.5% on average. Its competing phases and elements may have used any of our builds. Put on one zero, their energies agreed within 0.13 meV per atom in nine of ten, but about one magnetic run in fifty ended in another state."}, "notes": ["A learned potential took the relaxation's first steps, and DFT finished it. No distortion of lower symmetry was looked for, except any that an order of spins or orbitals brings, so the crystal may be unstable against one.", "The hull is built from a list of measured and predicted phases of these elements, in the same method. Most of those were relaxed by a learned potential and then loosely by DFT, which in a few left the potential's cell as it was.", "In our tests the cohesive energies of 22 transition metals missed by 0.4 eV per atom on average, and a compound carries its elements' errors in proportion.", "The states at the Fermi level are averaged over about 0.1 eV.", "The formation energy is relative to hcp Mg, fcc Cu and fcc Al.", "Our list of phases has no other structure of this formula, so none was compared."], "values": {"formation_energy_eV_per_atom": -0.132, "energy_above_hull_meV_per_atom": 57, "cohesive_energy_eV_per_atom": 3.61, "band_gap_eV": 0.0, "states_at_fermi_level_per_eV_per_atom": 0.44, "unenhanced_sommerfeld_coefficient_mJ_per_K2_per_mol_of_atoms": 1.04, "density_g_per_cm3": 6.34, "volume_Å3_per_atom": 13.34, "magnetic_order": "none", "dimensions_of_bonding": 3, "is_polar": false, "nearest_neighbours_Å": {"Cu–Cu": 2.41, "Cu–Al": 2.84, "Mg–Cu": 2.84}, "neighbours": {"Mg": "12 Cu at 2.84 Å and 4 Al at 2.96 Å", "Cu": "6 Cu (3 at 2.41 and 3 at 2.42 Å), 3 Al at 2.84 Å and 3 Mg at 2.84 Å [icosahedron]", "Al": "12 Cu at 2.84 Å and 4 Mg at 2.96 Å"}, "lowest_mixture_of_other_formulas": [{"formula": "Cu10Al3", "space_group": "P6_3/m", "share_of_atoms": 0.5, "formation_energy_eV_per_atom": -0.188, "structure_is_by_analogy": true}, {"formula": "Mg2Cu3Al", "space_group": "P6_3/mmc", "share_of_atoms": 0.308, "formation_energy_eV_per_atom": -0.232, "structure_is_from": "Alexandria"}, {"formula": "MgCu2", "space_group": "Fd-3m", "share_of_atoms": 0.192, "formation_energy_eV_per_atom": -0.126, "structure_is_from": "the Materials Project"}], "energy_above_that_mixture_meV_per_atom": 57}, "structure": {"cell": {"a": 6.841}, "sites": [["Mg", "4a", 0, 0, 0], ["Cu", "16e", 0.6248, 0.6248, 0.6248], ["Al", "4c", 0.25, 0.25, 0.25]], "relaxed_in": "r²SCAN", "before_relaxation": {"source": "a calculated one from the Alexandria database", "space_group": "F-43m", "cell": {"a": 6.932}, "sites": [["Mg", "4a", 0, 0, 0], ["Cu", "16e", 0.6249, 0.6249, 0.6249], ["Al", "4c", 0.25, 0.25, 0.25]]}}, "notes_on_the_results": {"notes": ["The relaxed crystal is itself among the listed phases, one built by analogy with a form of MgCu₄In.", "No lower state came from starting with parallel spins."]}, "run_times": {"relaxation_and_ground_state": ["The learned potential PET-MAD, first guess at the structure, which DFT may not use (6 atoms): 9 s on 4 vCPUs (Intel Xeon).", "r²SCAN single point, 5 runs (6 atoms): from 5 s (432 k-points, light settings) to 8 s (10×10×10 k-mesh) on 4 vCPUs (AMD EPYC), summing to 33 s.", "r²SCAN relaxation (6 atoms, 8×8×8 k-mesh, 5 steps): 9 s on 4 vCPUs (AMD EPYC).", "r²SCAN single point with band energies (6 atoms, 8×8×8 k-mesh, bands at 108 k-points): 12 s on 4 vCPUs (AMD EPYC).", "Together these used 4.2 vCPU-minutes."]}}